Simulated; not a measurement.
{"formula": "CaLa2CrO6", "space_group": "P-1", "property": "electronic permittivity and Born charges", "method": {"name": "HSE06 perturbation theory, with the ions held, on the structure from r²SCAN+U (U = 1 eV on Cr), in its magnetic order", "program": "dft", "known_error": "In our tests of HSE06 on 15 magnetic insulators, beside four in which it gave no value or didn't finish, the electronic permittivity was typically 6% from the measured one, and no crystal's mean error was much over 10%, except in two compounds of Eu, whose values were 20 and 51% too high."}, "notes": ["The indices and the reflectance, at normal incidence, hold well below the gap and above the vibrations, and the polarisability is by Clausius and Mossotti's relation. A single permittivity is a mean over directions, and the single index and the reflectance follow from the mean electronic permittivity. The principal indices are listed lowest first, and the birefringence is their spread.", "Tensors have x along a and y in the plane of a and b, and a Born tensor is that of the atom at its site's listed position, with a row for each direction of the field. An element's sites are numbered in the structure's order.", "The structure's stability wasn't tested in HSE06.", "The remaining notes are on the crystal's structure and ground state.", "r²SCAN+U can choose the wrong magnetic order, or give one to a crystal that really has none.", "With a U, an order of the d orbitals can distort a crystal far more than it really does."], "caution": "Some of these results are doubtful; see the notes after them.", "structure": {"cell": {"a": 5.549, "b": 5.674, "c": 5.761, "alpha": 91.7, "beta": 118.74, "gamma": 118.54}, "sites": [["Ca", "1a", 0, 0, 0], ["La", "2i", 0.4906, 0.2494, 0.7283], ["Cr", "1g", 0, 0.5, 0.5], ["O", "2i", 0.1161, 0.808, 0.3412], ["O", "2i", 0.1283, 0.3397, 0.3283], ["O", "2i", 0.4467, 0.7196, 0.828]], "relaxed_in": "r²SCAN+U (U = 1 eV on Cr)", "starting_structure": "a calculated one from the Alexandria database"}, "values": {"electronic_permittivity": 4.71, "refractive_index": 2.17, "principal_refractive_indices": [2.113, 2.187, 2.211], "birefringence": 0.098, "reflectance_below_the_gap": 0.136, "electronic_polarisability_Å3_per_formula_unit": 17.4, "electronic_permittivity_tensor": [[4.8, -0.03, -0.03], [-0.03, 4.49, 0.1], [-0.03, 0.1, 4.85]], "born_charges_e": [{"site": "Ca", "mean": 2.75, "tensor": [[2.64, 0.01, -0.17], [0.07, 2.61, 0.02], [0.17, 0.24, 3.01]]}, {"site": "La", "mean": 4.17, "tensor": [[4.02, -0.02, -0.14], [-0.09, 4.15, 0.03], [-0.48, -0.24, 4.34]]}, {"site": "Cr", "mean": 4.83, "tensor": [[5.6, -0.03, -0.16], [0.08, 3.87, 0.29], [0.54, 0.8, 5.01]]}, {"site": "O1", "mean": -2.52, "tensor": [[-2.21, -0.09, 0.22], [-0.08, -3.15, 0.13], [0.13, 0.13, -2.22]]}, {"site": "O2", "mean": -2.71, "tensor": [[-3.47, 0.31, 0.58], [0.3, -2.3, 0], [0.48, -0.08, -2.37]]}, {"site": "O3", "mean": -2.72, "tensor": [[-2.46, -0.19, -0.5], [-0.21, -1.94, -0.31], [-0.49, -0.33, -3.77]]}]}, "ground_state": {"method": "r²SCAN+U", "program": "dft", "energy_above_hull_meV_per_atom": 56, "magnetic_order": "antiferromagnetic"}, "notes_on_the_results": {"notes": ["Where the gap without exact exchange is narrow or closed, as it is here, HSE06's electronic permittivity can be far off.", "The remaining notes are on the crystal's structure and ground state.", "The crystal's relaxation began in space group R-3 with 10 atoms in the primitive cell, and didn't keep that symmetry.", "In our tests on oxides of tetravalent or pentavalent Cr, so narrow a gap in r²SCAN with a U was typically a quarter of HSE06's. So it may be several times too narrow, though the only one that we could set against measurement was too wide."]}, "run_times": {"this_property": ["HSE06 single point (20 atoms, 36 k-points, spin-polarised): 9.1 min on 16 vCPUs (AMD EPYC).", "HSE06 DFPT permittivity and Born charges with their ground state (20 atoms, 36 k-points, further k-points of its own for the field's response, spin-polarised): 14 min on 32 vCPUs (Intel Xeon).", "Together these used 9.7 vCPU-hours."]}}